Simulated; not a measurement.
{"formula": "Ba2GaNbO6", "space_group": "Fm-3m", "property": "point defect", "of": {"defect": "La on Ba's site"}, "method": {"name": "HSE06 supercell at one k-point, with the atoms held where r²SCAN left them after a search in PBEsol, and corrected for its size", "program": "VASP 6.6.1, with our DFT code for the band gap and the permittivities, and pydefect 0.10.1 for the correction"}, "notes": ["Charges from +1 to −1 were calculated, in a supercell of 60 atoms whose images lie 9.9 Å apart. There, at one mean-value k-point, away from Γ, VASP relaxed nine defect structures with PBEsol, and then, with r²SCAN, the best at each charge that the defect held. A relaxation stops, often at its first step in the second functional, once it is predicted to gain under 4 meV more in the first or 8 meV in the second, and that gain is counted. One that runs out of steps may have up to 50 meV left. The size correction (after Kumagai and Oba) uses a static permittivity of 33.", "Only the nearest neighbours are listed, so longer bonds may be left out.", "In such a compound of Nb, HSE06's gap may be too wide as well as too narrow, and the levels' depths err with it.", "The remaining notes are on the crystal's structure and ground state.", "In a wide-gap oxide of Ti, V, Nb, Ta, Mo or W, the gap in r²SCAN is typically 0 to 15% below the measured edge of absorption, by our tests."], "caution": "Some of these results are doubtful; see the notes after them.", "values": {"host_band_gap_eV": 4.81, "stable_charges": [1, 0], "further_charges_may_be_stable": true, "transition_levels": [{"charges": "+1/0", "above_valence_band_eV": 4.14, "below_conduction_band_eV": 0.67}]}, "structure": {"cell": {"a": 8.064}, "sites": [["Ba", "8c", 0.25, 0.25, 0.25], ["Ga", "4a", 0, 0, 0], ["Nb", "4b", 0.5, 0.5, 0.5], ["O", "24e", 0.2516, 0, 0]], "relaxed_in": "r²SCAN", "starting_structure": "a calculated one from the Alexandria database"}, "ground_state": {"method": "r²SCAN", "program": "our DFT code", "energy_above_hull_meV_per_atom": 0, "magnetic_order": "none"}, "notes_on_the_results": {"notes": ["VASP then ran HSE06 on two of the defect's structures and on the perfect cell, with the atoms held. Those are the states that were stable in r²SCAN or might become so, with any other spin that lay lowest in PBEsol but that neither of the two could hold, and the hybrid hasn't tested any other charge. The valence-band top is the perfect cell's highest level, moved by r²SCAN's step from its k-point to the true top, and the gap of 4.8 eV is HSE06's by our DFT code.", "As the Fermi level rises through the gap, the defect's charge goes from +1 to 0. (+1/0) lies 4.14 eV above the valence-band top and 0.67 eV below the conduction-band bottom. No negative state was found to be stable in the gap (but no starting structure put a second electron into the first one's distortion).", "Counting from the valence-band top, the study from r²SCAN's energies, in the same gap, has (+1/0) at 4.09 eV. That study's energy at a charge of 0 isn't plain r²SCAN's, whose self-interaction tends to spread a carrier. The trapped electron's energy is taken from its orbital, as calculated in the same structure without that carrier.", "At a charge of +1, it has 12 O at 2.75 to 2.78 Å, where Ba had 12 O at 2.85 Å. At a charge of 0, with one unpaired electron and 84% of the atoms' spin on one Nb, it has 12 O at 2.61 to 2.87 Å, where Ba had 12 O at 2.85 Å.", "With self-interaction taken out, the study in r²SCAN traps an electron 0.72 eV from the conduction-band bottom, at a charge of 0. Methods can differ by half an eV or more on such a carrier, even on one structure.", "Where La has a partly filled d or f shell, its levels are less sure, since its structures and spins come from semilocal functionals, and a hybrid too can misplace such a shell. At a charge of −1 the extra electrons spread widely from each of the search's usual starting structures that settled in PBEsol, whose conduction band lies too low. A DX centre isn't ruled out."], "on_the_method": {"known_error": "Twenty donors' levels were 0.13 eV from measured ones on average, but the eight deeper than 0.1 eV were 0.3 off and the worst 1.2."}}, "run_times": {"this_property": ["Our DFT code, r²SCAN single point (10 atoms, 4×4×4 k-mesh): 5 s on 4 vCPUs (Intel Xeon).", "Our DFT code, HSE06 single point with band energies (10 atoms, 4×4×4 k-mesh, bands at 1 k-point): 11 s on 16 vCPUs (AMD EPYC).", "Our DFT code, r²SCAN single point with band energies (10 atoms, 5×5×5 k-mesh, bands at 4 k-points): 5 s on 4 vCPUs (Intel Xeon).", "Our DFT code, r²SCAN DFPT Γ-point phonons, permittivity and Born charges with their ground state (10 atoms, 4×4×4 k-mesh, further k-points of its own for the field's response): 54 s on 4 vCPUs (Intel Xeon).", "pydefect, finite-size charge corrections, 13 runs: 3 s each on 4 vCPUs (AMD EPYC), summing to 39 s.", "Its runs, timed or not, include those on the perfect crystal, and the semilocal search for the defect's structures."]}}